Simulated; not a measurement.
{"series": "Core levels of the products of the adsorption of Si2Cl6 on Ru(0001)", "what_changes": "how the surface is ended", "about": "These values are gathered from the members' own records, and the series may have further members that aren't given here. A pair of members is compared in the methods that have both. The methods disagree on it if two put it in opposite orders, each by more than any stated margin, and it's otherwise too close to tell if one is within that margin. Signs are counted likewise. A percentage is null where the mean size is within the margin. Agreement between methods doesn't show that they're right.", "quantities": [{"quantity": "Si 2p3/2 binding energy from the Fermi level, in eV", "methods_and_checks": ["Plane-wave PAW DFT in VASP 6.6.1, as the difference of total energies with and without a core hole, corrected on a surface for the hole's periodic images. Each functional takes the same structure, which r²SCAN+rVV10 in our DFT code relaxed, mostly from a learned potential's proposal. Each element's binding energies are tied to one measured line, so the functionals' agreement on their size shows little, and it's their changes between members that test them. The runs have a frozen core, and on our test molecules r²SCAN's 2p shifts of Al, Si, P and S were on average 6 to 7% larger than all-electron PySCF's, by up to 0.6 eV, and some metals' were off by as large a share or more. A small shift whose initial- and final-state parts nearly cancel can be off by a larger one. A member with unlike atoms of an element gives the sort that its note names. Unless the quantity names an element, that atom can be of another element from one member to the next, as the one that binds comes first. Outside metals each face has its own zero, its vacuum level, so a change of binding energy between faces includes that of their potentials, and spectra wouldn't show it as it stands. Members can differ in their site and coverage, and their own records have the known errors."], "members": [{"member": "bare Ru(0001)", "note": "2p3/2 of Si in ClSi, bonded to Cl, and to 3 Ru of the surface; its sort is unchecked against measurements", "r²SCAN": 99.83, "RPBE": 99.86, "PBEsol": 99.97}, {"member": "Ru(0001), with a quarter layer of O in hcp hollows (2×2)", "note": "2p3/2 of Si in Cl4Si2, bonded to 2 Cl and Si, and to 2 Ru of the surface; its sort is unchecked against measurements", "r²SCAN": 100.59, "RPBE": 100.59, "PBEsol": 100.65}], "agreement": {"margin": 0.1, "all methods": {"on_each_member's_sign": {"agree": 2, "disagree": 0}, "on_each_pair's_order": {"agree": 1, "disagree": 0}}, "RPBE against r²SCAN": {"on_each_member's_sign": {"agree": 2, "disagree": 0}, "on_each_pair's_order": {"agree": 1, "disagree": 0}, "mean_difference": 0.015, "mean_absolute_difference_as_percent_of_the_mean_size": 0.0, "mean_absolute_difference_in_changes_between_members_as_percent_of_their_mean_size": 3.9}, "PBEsol against r²SCAN": {"on_each_member's_sign": {"agree": 2, "disagree": 0}, "on_each_pair's_order": {"agree": 1, "disagree": 0}, "mean_difference": 0.1, "mean_absolute_difference_as_percent_of_the_mean_size": 0.1, "mean_absolute_difference_in_changes_between_members_as_percent_of_their_mean_size": 10.5}}}, {"quantity": "shift from free Si2Cl6's Si bonded to 3 Cl and Si, in eV", "methods_and_checks": ["Plane-wave PAW DFT in VASP 6.6.1, as the difference of total energies with and without a core hole, corrected on a surface for the hole's periodic images. Each functional takes the same structure, which r²SCAN+rVV10 in our DFT code relaxed, mostly from a learned potential's proposal. Each element's binding energies are tied to one measured line, so the functionals' agreement on their size shows little, and it's their changes between members that test them. The runs have a frozen core, and on our test molecules r²SCAN's 2p shifts of Al, Si, P and S were on average 6 to 7% larger than all-electron PySCF's, by up to 0.6 eV, and some metals' were off by as large a share or more. A small shift whose initial- and final-state parts nearly cancel can be off by a larger one. A member with unlike atoms of an element gives the sort that its note names. Unless the quantity names an element, that atom can be of another element from one member to the next, as the one that binds comes first. Outside metals each face has its own zero, its vacuum level, so a change of binding energy between faces includes that of their potentials, and spectra wouldn't show it as it stands. Members can differ in their site and coverage, and their own records have the known errors."], "members": [{"member": "bare Ru(0001)", "note": "2p3/2 of Si in ClSi, bonded to Cl, and to 3 Ru of the surface; counted from free Si2Cl6's Si bonded to 3 Cl and Si; its sort is unchecked against measurements", "r²SCAN": -4.3, "RPBE": -4.23, "PBEsol": -3.91}, {"member": "Ru(0001), with a quarter layer of O in hcp hollows (2×2)", "note": "2p3/2 of Si in Cl4Si2, bonded to 2 Cl and Si, and to 2 Ru of the surface; counted from free Si2Cl6's Si bonded to 3 Cl and Si; its sort is unchecked against measurements", "r²SCAN": -3.38, "RPBE": -3.34, "PBEsol": -3.1}], "agreement": {"margin": 0.1, "all methods": {"on_each_member's_sign": {"agree": 2, "disagree": 0}, "on_each_pair's_order": {"agree": 1, "disagree": 0}}, "RPBE against r²SCAN": {"on_each_member's_sign": {"agree": 2, "disagree": 0}, "on_each_pair's_order": {"agree": 1, "disagree": 0}, "mean_difference": 0.055, "mean_absolute_difference_as_percent_of_the_mean_size": 1.4, "mean_absolute_difference_in_changes_between_members_as_percent_of_their_mean_size": 3.3}, "PBEsol against r²SCAN": {"on_each_member's_sign": {"agree": 2, "disagree": 0}, "on_each_pair's_order": {"agree": 1, "disagree": 0}, "mean_difference": 0.335, "mean_absolute_difference_as_percent_of_the_mean_size": 8.7, "mean_absolute_difference_in_changes_between_members_as_percent_of_their_mean_size": 12.0}}}, {"quantity": "Cl 2p3/2 binding energy from the Fermi level, in eV", "methods_and_checks": ["Plane-wave PAW DFT in VASP 6.6.1, as the difference of total energies with and without a core hole, corrected on a surface for the hole's periodic images. Each functional takes the same structure, which r²SCAN+rVV10 in our DFT code relaxed, mostly from a learned potential's proposal. Each element's binding energies are tied to one measured line, so the functionals' agreement on their size shows little, and it's their changes between members that test them. The runs have a frozen core, and on our test molecules r²SCAN's 2p shifts of Al, Si, P and S were on average 6 to 7% larger than all-electron PySCF's, by up to 0.6 eV, and some metals' were off by as large a share or more. A small shift whose initial- and final-state parts nearly cancel can be off by a larger one. A member with unlike atoms of an element gives the sort that its note names. Unless the quantity names an element, that atom can be of another element from one member to the next, as the one that binds comes first. Outside metals each face has its own zero, its vacuum level, so a change of binding energy between faces includes that of their potentials, and spectra wouldn't show it as it stands. Members can differ in their site and coverage, and their own records have the known errors."], "members": [{"member": "bare Ru(0001)", "note": "2p3/2 of Cl, bonded to 3 Ru of the surface; its sort is unchecked against measurements", "r²SCAN": 198.88, "RPBE": 198.94, "PBEsol": 199.02}, {"member": "Ru(0001), with a quarter layer of O in hcp hollows (2×2)", "note": "2p3/2 of Cl, bonded to 3 Ru of the surface; its sort is unchecked against measurements", "r²SCAN": 198.53, "RPBE": 198.61, "PBEsol": 198.69}], "agreement": {"margin": 0.1, "all methods": {"on_each_member's_sign": {"agree": 2, "disagree": 0}, "on_each_pair's_order": {"agree": 1, "disagree": 0}}, "RPBE against r²SCAN": {"on_each_member's_sign": {"agree": 2, "disagree": 0}, "on_each_pair's_order": {"agree": 1, "disagree": 0}, "mean_difference": 0.07, "mean_absolute_difference_as_percent_of_the_mean_size": 0.0, "mean_absolute_difference_in_changes_between_members_as_percent_of_their_mean_size": 5.7}, "PBEsol against r²SCAN": {"on_each_member's_sign": {"agree": 2, "disagree": 0}, "on_each_pair's_order": {"agree": 1, "disagree": 0}, "mean_difference": 0.15, "mean_absolute_difference_as_percent_of_the_mean_size": 0.1, "mean_absolute_difference_in_changes_between_members_as_percent_of_their_mean_size": 5.7}}}, {"quantity": "shift from free Si2Cl6's Cl bonded to Si, in eV", "methods_and_checks": ["Plane-wave PAW DFT in VASP 6.6.1, as the difference of total energies with and without a core hole, corrected on a surface for the hole's periodic images. Each functional takes the same structure, which r²SCAN+rVV10 in our DFT code relaxed, mostly from a learned potential's proposal. Each element's binding energies are tied to one measured line, so the functionals' agreement on their size shows little, and it's their changes between members that test them. The runs have a frozen core, and on our test molecules r²SCAN's 2p shifts of Al, Si, P and S were on average 6 to 7% larger than all-electron PySCF's, by up to 0.6 eV, and some metals' were off by as large a share or more. A small shift whose initial- and final-state parts nearly cancel can be off by a larger one. A member with unlike atoms of an element gives the sort that its note names. Unless the quantity names an element, that atom can be of another element from one member to the next, as the one that binds comes first. Outside metals each face has its own zero, its vacuum level, so a change of binding energy between faces includes that of their potentials, and spectra wouldn't show it as it stands. Members can differ in their site and coverage, and their own records have the known errors."], "members": [{"member": "bare Ru(0001)", "note": "2p3/2 of Cl, bonded to 3 Ru of the surface; counted from free Si2Cl6's Cl bonded to Si; its sort is unchecked against measurements", "r²SCAN": -2.53, "RPBE": -2.52, "PBEsol": -2.23}, {"member": "Ru(0001), with a quarter layer of O in hcp hollows (2×2)", "note": "2p3/2 of Cl, bonded to 3 Ru of the surface; counted from free Si2Cl6's Cl bonded to Si; its sort is unchecked against measurements", "r²SCAN": -2.72, "RPBE": -2.7, "PBEsol": -2.43}], "agreement": {"margin": 0.1, "all methods": {"on_each_member's_sign": {"agree": 2, "disagree": 0}, "on_each_pair's_order": {"agree": 1, "disagree": 0}}, "RPBE against r²SCAN": {"on_each_member's_sign": {"agree": 2, "disagree": 0}, "on_each_pair's_order": {"agree": 1, "disagree": 0}, "mean_difference": 0.015, "mean_absolute_difference_as_percent_of_the_mean_size": 0.6, "mean_absolute_difference_in_changes_between_members_as_percent_of_their_mean_size": 5.3}, "PBEsol against r²SCAN": {"on_each_member's_sign": {"agree": 2, "disagree": 0}, "on_each_pair's_order": {"agree": 1, "disagree": 0}, "mean_difference": 0.295, "mean_absolute_difference_as_percent_of_the_mean_size": 11.2, "mean_absolute_difference_in_changes_between_members_as_percent_of_their_mean_size": 5.3}}}, {"quantity": "shift from the substrate's own line, of a surface atom that the species has changed, in eV", "methods_and_checks": ["Plane-wave PAW DFT in VASP 6.6.1, as the difference of total energies with and without a core hole, corrected on a surface for the hole's periodic images. Each functional takes the same structure, which r²SCAN+rVV10 in our DFT code relaxed, mostly from a learned potential's proposal. Each element's binding energies are tied to one measured line, so the functionals' agreement on their size shows little, and it's their changes between members that test them. The runs have a frozen core, and on our test molecules r²SCAN's 2p shifts of Al, Si, P and S were on average 6 to 7% larger than all-electron PySCF's, by up to 0.6 eV, and some metals' were off by as large a share or more. A small shift whose initial- and final-state parts nearly cancel can be off by a larger one. A member with unlike atoms of an element gives the sort that its note names. Unless the quantity names an element, that atom can be of another element from one member to the next, as the one that binds comes first. Outside metals each face has its own zero, its vacuum level, so a change of binding energy between faces includes that of their potentials, and spectra wouldn't show it as it stands. Members can differ in their site and coverage, and their own records have the known errors."], "members": [{"member": "bare Ru(0001)", "note": "3d5/2 of surface Ru bonded to 9 Ru, and to Si of the species; its sort is unchecked against measurements", "r²SCAN": -0.4, "RPBE": -0.39, "PBEsol": -0.4}, {"member": "Ru(0001), with a quarter layer of O in hcp hollows (2×2)", "note": "3d5/2 of surface Ru bonded to O and 9 Ru, and to Si of the species; its sort is unchecked against measurements", "r²SCAN": -0.26, "RPBE": -0.23, "PBEsol": -0.22}], "agreement": {"margin": 0.1, "all methods": {"on_each_member's_sign": {"agree": 2, "disagree": 0}, "on_each_pair's_order": {"agree": 1, "disagree": 0}}, "RPBE against r²SCAN": {"on_each_member's_sign": {"agree": 2, "disagree": 0}, "on_each_pair's_order": {"agree": 1, "disagree": 0}, "mean_difference": 0.02, "mean_absolute_difference_as_percent_of_the_mean_size": 6.1, "mean_absolute_difference_in_changes_between_members_as_percent_of_their_mean_size": 14.3}, "PBEsol against r²SCAN": {"on_each_member's_sign": {"agree": 2, "disagree": 0}, "on_each_pair's_order": {"agree": 1, "disagree": 0}, "mean_difference": 0.02, "mean_absolute_difference_as_percent_of_the_mean_size": 6.1, "mean_absolute_difference_in_changes_between_members_as_percent_of_their_mean_size": 28.6}}}]}